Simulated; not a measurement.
{"formula": "Rb2Pt3S4", "space_group": "Fmmm", "property": "Seebeck coefficient against doping and temperature", "of": {"carriers": "holes"}, "method": {"name": "Boltzmann equation at a constant relaxation time, on r²SCAN's bands with spin–orbit coupling and without rVV10", "program": "The DFT code and BoltzTraP2 26.3.1", "known_error": "In our only tests with gaps over 1 eV in r²SCAN, on three oxides and TiCoSb, whose gaps reach 2.2 eV, it fell short of all 14 measured coefficients, typically by a third."}, "notes": ["BoltzTraP2 interpolated the bands from 236 k-points that symmetry leaves distinct, and misses further points near the edges by about 1 meV.", "Each mass is that of one parabolic band with as many holes and the same conductivity or Seebeck coefficient.", "The values without an axis are for grains of all orientations side by side.", "While one sign of carrier conducts, the coefficient depends on how the relaxation time changes with energy, and not on its length. The second set of values has scattering in proportion to the density of states, which in doped crystals missed measurements by more, nearly always falling short, and sometimes had the wrong sign.", "Doping only moves the Fermi level in the static crystal's bands, which is crude at 10²¹ per cm³. Phonon drag and polarons are left out, and whether the crystal can be so doped or so heated isn't calculated.", "The remaining notes are on the crystal's structure and ground state.", "The gap in r²SCAN+rVV10 is typically 20 to 30% too narrow, by our tests."], "values": {"net_doping_per_cm3": [1e+18, 1e+19, 1e+20, 1e+21], "seebeck_coefficient_microvolt_per_K": {"300 K": [527, 332, 164, 73], "600 K": [666, 468, 278, 118], "900 K": [730, 535, 339, 155]}, "seebeck_coefficient_with_scattering_by_density_of_states_microvolt_per_K": {"300 K": [450, 255, 80, -18], "600 K": [565, 367, 175, 15], "900 K": [640, 443, 247, 64]}, "seebeck_coefficient_by_axis_microvolt_per_K": {"a": {"300 K": [551, 357, 199, 102], "600 K": [708, 510, 319, 146], "900 K": [758, 565, 368, 177]}, "b": {"300 K": [524, 329, 161, 61], "600 K": [656, 459, 268, 106], "900 K": [723, 528, 331, 148]}, "c": {"300 K": [520, 325, 152, 60], "600 K": [649, 451, 261, 104], "900 K": [714, 519, 323, 139]}}, "conductivity_over_relaxation_time_1e18_per_ohm_m_s": {"300 K": [0.022, 0.21, 1.9, 11], "600 K": [0.012, 0.12, 1.1, 7.8], "900 K": [0.0072, 0.072, 0.69, 5.4]}, "conductivity_over_relaxation_time_by_axis_1e18_per_ohm_m_s": {"a": {"300 K": [0.012, 0.11, 1.1, 10], "600 K": [0.0089, 0.089, 0.87, 7.3], "900 K": [0.0062, 0.062, 0.61, 5.2]}, "b": {"300 K": [0.026, 0.25, 2.2, 12], "600 K": [0.014, 0.14, 1.3, 8.2], "900 K": [0.0078, 0.078, 0.75, 5.6]}, "c": {"300 K": [0.028, 0.27, 2.4, 11], "600 K": [0.014, 0.14, 1.3, 7.8], "900 K": [0.0076, 0.076, 0.73, 5.3]}}, "undoped_seebeck_coefficient_microvolt_per_K": {"900 K": -435}, "undoped_seebeck_coefficient_with_scattering_by_density_of_states_microvolt_per_K": {"900 K": -150}, "undoped_seebeck_coefficient_by_axis_microvolt_per_K": {"a": {"900 K": -625}, "b": {"900 K": -244}, "c": {"900 K": -338}}, "undoped_conductivity_over_relaxation_time_1e18_per_ohm_m_s": {"900 K": 0.00063}, "undoped_conductivity_over_relaxation_time_by_axis_1e18_per_ohm_m_s": {"a": {"900 K": 0.00081}, "b": {"900 K": 0.00052}, "c": {"900 K": 0.00058}}, "undoped_carriers_of_each_sign_per_cm3": {"900 K": 2.6e+16}, "fermi_level_below_the_valence_band_top_eV": {"300 K": [-0.09, -0.03, 0.04, 0.16], "600 K": [-0.27, -0.15, -0.03, 0.12], "900 K": [-0.49, -0.31, -0.13, 0.06]}, "conductivity_mass_in_electron_masses": {"300 K": [1.3, 1.3, 1.5, 2.6], "600 K": [2.3, 2.3, 2.5, 3.6], "900 K": [3.9, 3.9, 4.1, 5.3]}, "seebeck_mass_in_electron_masses": {"300 K": [1.3, 1.3, 1.5, 2.5], "600 K": [1.9, 1.9, 2.0, 2.2], "900 K": [2.1, 2.1, 2.2, 2.1]}, "highest_power_factor_over_relaxation_time_1e10_W_per_m_K2_s": {"300 K": 6.9, "600 K": 12, "900 K": 13}, "doping_at_that_power_factor_per_cm3": {"300 K": 5e+20, "600 K": 5e+20, "900 K": 7e+20}, "seebeck_coefficient_at_that_power_factor_microvolt_per_K": {"300 K": 98, "600 K": 165, "900 K": 187}, "with_a_coefficient_of_at_least_100_microvolt_per_K": {"highest_power_factor_over_relaxation_time_1e10_W_per_m_K2_s": {"300 K": 6.9}, "doping_at_that_power_factor_per_cm3": {"300 K": 5e+20}, "seebeck_coefficient_at_that_power_factor_microvolt_per_K": {"300 K": 101}}, "gap_of_these_bands_eV": 1.56}, "structure": {"cell": {"a": 6.344, "b": 10.894, "c": 12.715}, "sites": [["Rb", "8i", 0, 0, 0.3479], ["Pt", "4a", 0, 0, 0], ["Pt", "8e", 0.25, 0.25, 0], ["S", "16m", 0, 0.1671, 0.1172]], "relaxed_in": "r²SCAN+rVV10", "starting_structure": "a measured one from the Crystallography Open Database"}, "ground_state": {"method": "r²SCAN+rVV10", "program": "dft", "energy_above_hull_meV_per_atom": 16, "magnetic_order": "none"}, "notes_on_the_results": {"notes": ["The bands have a gap of 1.56 eV, against a gap of 1.57 eV without spin–orbit coupling.", "Within 0.3 eV of their top, the valence bands have maxima at the zone-boundary point k = (0, 1, 1) (one valley) and at Γ (one valley, 0.12 eV lower). Here k is in the reciprocal axes of the conventional cell. Valleys with a barrier of under 15 meV between them count as one.", "The undoped values hang on the gap, and the coefficient above all on the assumption that electrons and holes have the same relaxation time. At 900 K they hold only for a perfect crystal, since a real one's defects can outnumber so few carriers. At 300 and 600 K the gap is too wide for the sums to give them.", "The highest power factor is sought among the dopings of 10¹⁷ to 10²¹ per cm³ that give the coefficient the carriers' own sign, and leave the Fermi level within 0.5 eV of the gap. At 300 K its coefficient is under 100 μV/K in size, so the carriers' own conduction of heat would leave a poor thermoelectric."]}, "run_times": {"this_property": ["r²SCAN single point, 2 runs (9 atoms): 6 s (45 k-points) and 10 s (180 k-points) on 4 vCPUs (AMD EPYC).", "r²SCAN single point with band energies, 3 runs (9 atoms, 45 k-points): from 6 s (bands at 15 k-points) to 13 s (bands at 60 k-points) on 4 vCPUs (AMD EPYC), summing to 27 s.", "r²SCAN+SOC single point with band energies, 3 runs (9 atoms, 45 k-points): from 9 s (bands at 42 k-points) to 43 s (bands at 167 k-points) on 16 vCPUs (Intel Xeon), summing to 72 s.", "BoltzTraP2, band interpolation and Boltzmann transport (9 atoms, 7 bands, 236 irreducible k-points): 4 s on 4 vCPUs (AMD EPYC).", "BoltzTraP2, band interpolation and search for valleys (9 atoms, 7 bands, 236 irreducible k-points): 3 s on 4 vCPUs (AMD EPYC).", "Together these used 23 vCPU-minutes."]}}